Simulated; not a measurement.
{"formula": "BaAl2O4", "space_group": "P6_322", "property": "point defect", "of": {"defect": "O vacancy", "site": ["O", "2c", "1/3", "2/3", 0.25]}, "method": {"name": "HSE06 supercell at one k-point, with the atoms held where r²SCAN left them after a search in PBEsol, and corrected for its size", "program": "VASP 6.6.1, with our DFT code for the band gap and the permittivities, and pydefect 0.10.1 for the correction", "known_error": "Seven anion vacancies' levels were 0.5 eV from measured ones on average."}, "notes": ["The remaining notes are on the crystal's structure and ground state.", "The gap in r²SCAN is typically 20 to 30% too narrow, by our tests."], "caution": "Some of these results are doubtful; see the notes after them.", "structure": {"cell": {"a": 5.203, "c": 8.895}, "sites": [["Ba", "2b", 0, 0, 0.25], ["Al", "4f", "1/3", "2/3", 0.0541], ["O", "2c", "1/3", "2/3", 0.25], ["O", "6g", 0.6463, 0, 0]], "relaxed_in": "r²SCAN", "starting_structure": "a calculated one from the Materials Project"}, "values": {"host_band_gap_eV": 5.61, "stable_charges": [2, 1, 0], "further_charges_may_be_stable": true, "transition_levels": [{"charges": "+2/+1", "above_valence_band_eV": 2.77, "below_conduction_band_eV": 2.83}, {"charges": "+1/0", "above_valence_band_eV": 3.17, "below_conduction_band_eV": 2.44}]}, "ground_state": {"method": "r²SCAN", "program": "our DFT code", "energy_above_hull_meV_per_atom": 0, "magnetic_order": "none"}, "notes_on_the_results": {"notes": ["The perfect crystal gains by a distortion that a defect or a carrier set off in another calculation, so it is probably unstable at 0 K, and these numbers are for the undistorted form.", "Charges from +2 to 0 were calculated, in a supercell of 56 atoms whose images lie 10.3 Å apart. There, at one mean-value k-point, away from Γ, VASP relaxed eight defect structures with PBEsol, and then, with r²SCAN, the best at each charge that the defect held. A relaxation stops, often at its first step in the second functional, once it is predicted to gain under 4 meV more in the first or 8 meV in the second, and that gain is counted. One that runs out of steps may have up to 50 meV left. The size correction (after Kumagai and Oba) uses a static permittivity of 11.9 to 13.0 by axis. Of two sites it is on the one that is lowest at a charge of +2, by 0.09 eV in PBEsol. Its other charges were started only there, and on another site its levels may differ.", "VASP then ran HSE06 on three of the defect's structures and on the perfect cell, with the atoms held. Those are the states that were stable in r²SCAN or might become so, and the hybrid hasn't tested any other charge. The valence-band top is the perfect cell's highest level, moved by r²SCAN's step from its k-point to the true top, and the gap of 5.6 eV is HSE06's by our DFT code.", "As the Fermi level rises through the gap, the defect's charge goes from +2 to +1, then 0. (+2/+1) lies 2.77 eV above the valence-band top and 2.83 eV below the conduction-band bottom. (+1/0) lies 3.17 eV above the valence-band top and 2.44 eV below the conduction-band bottom. No negative state was found to be stable in the gap.", "Counting from the valence-band top, the study from r²SCAN's energies, in the same gap, has (+2/+1) at 2.71 eV; (+1/0) at 3.24 eV.", "At a charge of +2, its 2 nearest Al (at first 1.74 Å away) move about 0.25 Å outwards. At a charge of +1, with one unpaired electron and 87% of the atoms' spin on two Al and six O, its 2 nearest Al (at first 1.74 Å away) move about 0.1 Å inwards. At a charge of 0, its 2 nearest Al (at first 1.74 Å away) move about 0.3 Å inwards.", "No run was made at a negative charge, since the search stops where PBEsol shows no level of the defect's own for more electrons, so such a state isn't ruled out.", "HSE06 often makes so wide a gap too narrow, by a few tenths of an eV or, in the widest, by over 2 eV, so levels may lie further from one edge or both than is given, and one just inside the true gap may be missed.", "Another form of this crystal is 4 meV per atom lower, so this one may be unstable to a distortion that this supercell can't hold."]}, "run_times": {"this_property": ["Our DFT code, r²SCAN single point (14 atoms, 75 k-points): 8 s on 4 vCPUs (AMD EPYC).", "Our DFT code, HSE06 single point with band energies (14 atoms, 48 k-points, bands at 3 k-points): 36 s on 16 vCPUs (Intel Xeon).", "Our DFT code, r²SCAN single point with band energies (14 atoms, 144 k-points, bands at 4 k-points): 13 s on 4 vCPUs (AMD EPYC).", "Our DFT code, r²SCAN DFPT Γ-point phonons, permittivity and Born charges with their ground state (14 atoms, 75 k-points, 75-point k-mesh for the density and further k-points of its own for the field's response): 22 s on 16 vCPUs (AMD EPYC).", "pydefect, finite-size charge corrections, 9 runs: 2 s each on 4 vCPUs, summing to 18 s.", "Its runs, timed or not, include those on the perfect crystal, and the semilocal search for the defect's structures."]}}